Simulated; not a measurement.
{"formula": "Cs2NaBi", "space_group": "P6_3/mmc", "property": "lattice thermal conductivity", "of": {"temperature_K": 600}, "method": {"name": "the phonons' Boltzmann equation with three-phonon, four-phonon and isotope scattering, and wave-like tunnelling between branches, on forces from r²SCAN+rVV10", "program": "The DFT code, phono3py 4.13 and FourPhonon 1.3, with our own scripts for the force constants", "known_error": "In our tests near 300 K, some in PBEsol, crystals that were too anharmonic for this method or had imaginary modes came out at 0.3 to 4 times the measured value."}, "notes": ["The crystal is taken as perfectly ordered, and any mixing of its elements on one kind of site, as in a solid solution, would usually lower the conductivity, and greatly if their masses differ widely.", "Wavevectors q are in the reciprocal axes of the conventional cell.", "The vibrations are calculated without spin–orbit coupling, which can shift them with such heavy atoms.", "The remaining notes are on the crystal's structure and ground state.", "The ground state's two gaps alone don't show whether spin–orbit coupling has inverted the bands.", "Without spin–orbit coupling, the gap in r²SCAN+rVV10 of a compound of Pb, Bi or Po can be far wider than the real one, as it is in PbTe and Bi₂Te₃.", "With spin–orbit coupling a gap in r²SCAN+rVV10 is usually too narrow, unless the bands are inverted, so it needn't be nearer the real one than the gap without."], "caution": "Some of these results are doubtful; see the notes after them.", "structure": {"cell": {"a": 5.862, "c": 12.492}, "sites": [["Cs", "4f", "1/3", "2/3", 0.5855], ["Na", "2b", 0, 0, 0.25], ["Bi", "2c", "1/3", "2/3", 0.25]], "relaxed_in": "r²SCAN+rVV10", "starting_structure": "a calculated one from the Open Quantum Materials Database"}, "values": {"conductivity_W_per_m_K": null}, "ground_state": {"method": "r²SCAN+rVV10", "program": "dft", "energy_above_hull_meV_per_atom": 0, "magnetic_order": "none"}, "notes_on_the_results": {"notes": ["The conductivity isn't settled, since in displacements as large as thermal motion's at 600 K the cubic forces are 34.7% of the harmonic ones, and we trust force constants of the lattice at rest only up to 30%. Its phonons' widths are on average 7.6% of their frequencies. The fitted force constants give no imaginary phonon.", "The solution itself came to 0.32 W/(m K), as a mean over directions. That and the figures below may be far off, and count as no values. In our tests, crystals that were too anharmonic mostly came out at 0.4 to 0.9 times their measured conductivities, but CuI at 4 times. The force constants were fitted to the forces in 78 randomly displaced supercells, with Born charges found by perturbation theory with r²SCAN.", "By direction, the solution came to 0.32 W/(m K) in the plane of a and b, and 0.30 along c.", "The heat capacity is 0.89 MJ/(m³ K). In displacements as large as classical thermal motion's, the cubic forces are 35% of the harmonic ones. The strongest bonds set that figure, which says little of a loosely held atom. Over all the modes, most of which carry little heat, the phonons' widths are on average 7.6% of their frequencies, and would be 3.8% without four-phonon scattering. Four-phonon collisions make 26% of the scattering of those that carry the heat.", "Half of the heat is carried by phonons below 24 cm⁻¹, and nine tenths below 52, in a spectrum that reaches 140 and whose widest gap runs from 75 to 105. Half is carried by free paths of over 5.1 nm, in modes that hold 2.1% of the heat capacity. Half is carried by phonons that are faster than 1.2 km/s, and half by those that live longer than 3.7 ps. These medians follow whichever modes still carry the heat, so more scattering can raise them.", "By frequency, in steps of 10 cm⁻¹ from zero, the shares of the heat are 10, 30, 22, 15, 10 and 7%, with 5% above 60. By branch, counted from the lowest at each wavevector, the first 6 carry 16, 19, 24, 8, 9 and 4%, and the other 18 together 20%.", "These are the 8 modes with the largest shares of the heat on this mesh of 1,183 wavevectors, each with its number of equivalent wavevectors, its frequency, speed and lifetime, and their joint share: branch 3 at q = (1/13, 0, 0), ×6, 11 cm⁻¹, 2.2 km/s, 30 ps, 6.5%; branch 3 at q = (1/13, 0, 1/7), ×12, 14 cm⁻¹, 2.2 km/s, 13 ps, 4.1%; branch 1 at q = (1/13, 0, 1/7), ×12, 8 cm⁻¹, 1.2 km/s, 19 ps, 2.0%; branch 1 at q = (1/13, 0, 0), ×6, 6 cm⁻¹, 1.3 km/s, 28 ps, 1.9%; branch 2 at q = (1/13, 0, 1/7), ×12, 8 cm⁻¹, 1.3 km/s, 15 ps, 1.8%; branch 3 at q = (1/13, 1/13, 1/7), ×12, 21 cm⁻¹, 2.0 km/s, 7.2 ps, 1.7%; branch 3 at q = (1/13, 0, 2/7), ×12, 19 cm⁻¹, 2.0 km/s, 6.5 ps, 1.4%; branch 3 at q = (0, 0, 1/7), ×2, 8 cm⁻¹, 2.0 km/s, 32 ps, 1.4%. The modes nearest Γ also stand for the longer waves that the mesh misses, so their shares, and those of the lowest frequencies, depend on the mesh. The four-phonon rates are sampled at random, so the lifetime and share of a mode that is scattered mostly that way can be far off.", "It would be 41% higher without four-phonon scattering, the same with one isotope of each element, and 1% lower by relaxation times, which treat every collision as resisting the flow. Tunnelling between modes gives 19% of it, or 0.06 W/(m K), which is left out of the shares of the heat above. Our own correction for the longest sound waves, which phono3py's mesh samples poorly, gives 8% of the conductivity. In grains of 100 nm, whose walls scatter every phonon, it is 0.29 W/(m K), or 91% as much. That includes 0.06 W/(m K) of tunnelling, which was calculated again with the walls' scattering added to the modes' widths. Of the heat in those grains, tunnelling aside, half is carried below 26 cm⁻¹ and nine tenths below 54, and the lowest three branches carry 56%. With tunnelling, the conductivity within such a grain is 0.29 W/(m K) along a, 0.29 along b and 0.28 along c. Tunnelling isn't calculated again for the mean values without four-phonon scattering and with one isotope of each element, but is held at 0.06 W/(m K).", "By the fitted force constants, the lowest optical mode at Γ is 27 cm⁻¹, moving the atoms mostly perpendicular to c, with 61% of its kinetic energy on Bi and 34% on Cs; and the lowest mode of the waves that double the cell, at A, is 17 cm⁻¹, moving the atoms mostly perpendicular to c, with 49% of its kinetic energy on Cs and 46% on Bi. Under 40 cm⁻¹ the fit can be off by tens of cm⁻¹, and can hide a weak instability. A mode can be low because its atoms are heavy, so these shares needn't show which atom is held most loosely.", "At 600 K its phonons are strongly damped. Heat then also shifts their frequencies, which is left out, and can change the value by a third or more.", "A separate calculation of its harmonic spectrum, by frozen waves, found no imaginary mode at its own wavevectors."]}, "run_times": {"this_property": ["Drawing of randomly displaced supercells: 1 s on 4 vCPUs (AMD EPYC).", "r²SCAN+rVV10 single point, 82 runs: from 9 s (24 atoms, 18 k-points) to 1.7 min (40 atoms, 36 k-points) on 16 vCPUs, summing to 47 min.", "r²SCAN DFPT permittivity and Born charges with their ground state (8 atoms, 147 k-points, further k-points of its own for the field's response): 21 s on 16 vCPUs (AMD EPYC).", "phono3py and FourPhonon, phonon Boltzmann transport with three-phonon scattering and randomly sampled four-phonon processes, after a fit of force constants to given forces (8 atoms, 1,183 three-phonon q-points): 3.1 min on 16 vCPUs (AMD EPYC).", "Together these used 14 vCPU-hours."]}}